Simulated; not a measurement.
{"formula": "ScCu5Al7", "space_group": "Imm2", "property": "plasma frequency and Fermi velocity", "method": {"name": "r²SCAN", "program": "The DFT code and BoltzTraP2 26.3.1", "known_error": "In our tests on 28 metals, its plasma frequencies missed the measured ones by 13% in the median and were mostly too high, most of all in the magnets Fe and FeSn, at 1.7 and 2.6 times the measured."}, "notes": ["BoltzTraP2 interpolated the bands from 463 irreducible k-points. The sums over the Fermi surface are at 300 K, without spin–orbit coupling. The plasma frequency is Drude's, unscreened. All electrons are taken to have one mean free path λ, which isn't calculated. Correlations that make electrons heavier are left out."], "structure": {"cell": {"a": 5.031, "b": 8.586, "c": 8.548}, "sites": [["Sc", "2a", 0, 0, 0], ["Cu", "2b", 0, 0.5, 0.2688], ["Cu", "8e", 0.2488, 0.2534, 0.744], ["Al", "2a", 0, 0, 0.3473], ["Al", "2a", 0, 0, 0.6568], ["Al", "2b", 0, 0.5, 0.7231], ["Al", "4d", 0, 0.2976, 0.4884], ["Al", "4d", 0, 0.3447, 0.0034]], "relaxed_in": "r²SCAN", "starting_structure": "a calculated one from the Alexandria database"}, "values": {"plasma_frequency_eV": 4.38, "rms_fermi_velocity_1e5_m_per_s": 6.68, "resistivity_times_mean_free_path_1e-16_ohm_m2": 18.3, "lowest_plasma_frequency_eV": 3.85, "highest_plasma_frequency_eV": 5.12, "resistivity_times_mean_free_path_along_best_axis_1e-16_ohm_m2": 13.8, "resistivity_times_mean_free_path_along_worst_axis_1e-16_ohm_m2": 24.1}, "ground_state": {"method": "r²SCAN", "program": "dft", "energy_above_hull_meV_per_atom": 0, "magnetic_order": "none"}, "notes_on_the_results": {"notes": ["The plasma frequency is 5.12 eV along a, 4.07 along b and 3.85 along c, with a root mean square of 4.38. On their own k-mesh, these sums have 0.23 states per eV and atom at the Fermi level.", "The resistivity times λ is 13.8 × 10⁻¹⁶ Ω m² along a, 20.0 along b and 24.1 along c, with a harmonic mean of 18.3."]}, "run_times": {"this_property": ["r²SCAN single point with band energies, 5 runs (13 atoms, 256 k-points): from 11 s (bands at 72 k-points) to 27 s (bands at 463 k-points) on 16 vCPUs (AMD EPYC), summing to 1.8 min.", "BoltzTraP2, band interpolation and Boltzmann transport, 3 runs (13 atoms, 5 bands): from 7 s (72 irreducible k-points) to 13 s (463 irreducible k-points) on 4 vCPUs (AMD EPYC), summing to 30 s.", "Together these used 30 vCPU-minutes."]}}